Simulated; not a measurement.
{"formula": "AgZnF3", "space_group": "Cmcm", "property": "band gap", "method": {"name": "HSE06, without phonons or spin–orbit coupling, but for the values that name the coupling", "program": "dft", "known_error": "In our tests on 80 compounds of Cu or Ag, HSE06 missed the measured gap by 0.35 eV on average, and was usually too narrow."}, "notes": ["The change that spin–orbit coupling makes to the gap is from HSE06 made self-consistent with it.", "Coordinates of k are in the reciprocal axes of the conventional cell."], "values": {"band_gap_eV": 3.53, "gap_type": "indirect", "valence_top_at": "zone-boundary point k = (0.5, 0.5, 0)", "conduction_bottom_at": "Γ", "least_direct_gap_eV": 3.8, "least_direct_gap_at": "Γ", "band_gap_with_spin_orbit_eV": 3.43, "least_direct_gap_with_spin_orbit_eV": 3.67}, "structure": {"cell": {"a": 3.966, "b": 16.81, "c": 3.972}, "sites": [["Ag", "4c", 0, 0.1733, 0.25], ["Zn", "4c", 0, 0.4267, 0.25], ["F", "4c", 0, 0.3088, 0.25], ["F", "4c", 0, 0.5532, 0.25], ["F", "4c", 0, 0.9199, 0.25]], "relaxed_in": "r²SCAN", "starting_structure": "a calculated one from the Alexandria database"}, "ground_state": {"method": "r²SCAN", "program": "dft", "energy_above_hull_meV_per_atom": 55, "band_gap_eV": 2.0, "magnetic_order": "none"}, "notes_on_the_results": {"notes": ["The remaining notes are on the crystal's structure and ground state.", "The crystal lies 55 meV per atom above another structure of this formula, one built by analogy in space group R-3c."]}, "run_times": {"this_property": ["HSE06 single point with band energies (10 atoms, 72 k-points, bands at 4 k-points): 13 s on 16 vCPUs (Intel Xeon).", "r²SCAN+SOC single point with band energies (10 atoms, 48 k-points, with a search for the band edges over many further k-points): 13 s on 16 vCPUs (Intel Xeon).", "HSE06+SOC single point with band energies (10 atoms, 72 k-points, bands at 1 k-point): 65 s on 16 vCPUs (AMD EPYC).", "Together these used 24 vCPU-minutes."]}}